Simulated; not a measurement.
{"formula": "SnPO4", "space_group": "C2/m", "property": "refractive index and optical absorption", "method": {"name": "r²SCAN by independent particles, moved to HSE06's gap, without excitons, local fields, phonons or spin–orbit coupling", "program": "dft", "known_error": "In our tests on 54 crystals with direct gaps over 1.2 eV, it missed the refractive index measured below the gap by 3% on average, while Abbe numbers were about a quarter too high, and absorption near the edge was often only half the measured."}, "notes": ["Coordinates of k are in the reciprocal axes of the conventional cell.", "The remaining notes are on the crystal's structure and ground state.", "The gap in r²SCAN is typically 20 to 30% too narrow, by our tests."], "values": {"refractive_index_at_long_wavelengths": 1.81, "electronic_permittivity": 3.28, "refractive_index_at_589_nm": 1.85, "refractive_index_at_589_nm_by_polarisation": {"along b": 1.82, "at 16° from a": 1.83, "at 14° from c": 1.89}, "birefringence_at_long_wavelengths": 0.068, "birefringence_at_589_nm": 0.071, "abbe_number": 33, "onset_of_direct_absorption_at_1_per_μm_eV": 4.85, "onset_above_band_gap_eV": 0.29, "onset_of_direct_absorption_at_10_per_μm_eV": 5.26, "direct_absorption_at_589_nm_per_μm": 0, "efficiency_of_an_ideal_solar_cell_0.5_μm_thick_by_direct_absorption_percent": 0.0}, "structure": {"cell": {"a": 8.092, "b": 5.29, "c": 7.502, "beta": 91.69}, "sites": [["Sn", "2a", 0, 0, 0], ["Sn", "2c", 0, 0, 0.5], ["P", "4i", 0.362, 0, 0.2181], ["O", "4i", 0.2435, 0, 0.0554], ["O", "4i", 0.2872, 0, 0.3994], ["O", "8j", 0.0261, 0.2605, 0.7983]], "relaxed_in": "r²SCAN", "starting_structure": "a calculated one from the Open Quantum Materials Database"}, "ground_state": {"method": "r²SCAN", "program": "dft", "energy_above_hull_meV_per_atom": 47, "magnetic_order": "none"}, "notes_on_the_results": {"notes": ["Every transition is moved up by 0.83 eV, which makes the least direct gap 4.84 eV, as in HSE06. The band gap in HSE06 is 4.56 eV, and without phonons nothing is absorbed between the two.", "The transition across r²SCAN's least direct gap, at the zone-boundary point k = (0, 0, 0.5), is allowed: its Kane energy 2|p|²/m is 3.57 eV, as a mean over polarisations.", "Some polarisation reaches 1 per μm at 4.84 eV, and at 5.23 eV all of them do, a spread of 0.39 eV. The first polarisation lies at 3° from c and the last along b, 90° apart.", "Up to 12 eV, the mean ε₂, smoothed by 0.1 eV, has peaks of 2.8 at 5.5 eV, 3.0 at 6.6 eV and 5.2 at 7.7 eV.", "The onsets share the error of HSE06's gap. In our tests on crystals other than halides to which it gave 4 to 6 eV, HSE06 missed 14 measured band gaps by 0.4 eV on average, nearly always too narrow, and 28 edges of absorption by as much, either way.", "The remaining notes are on the crystal's structure and ground state.", "The crystal lies 47 meV per atom above another structure of this formula, one built by analogy with a form of PbSnP₂O₈, in space group P2_1/c."]}, "run_times": {"this_property": ["HSE06 single point with band energies (12 atoms, 36 k-points, bands at 5 k-points): 12 s on 16 vCPUs (AMD EPYC).", "r²SCAN single point with independent-particle optics (12 atoms, 108 k-points, 79 bands, k·p interpolation between the k-points): 39 s on 4 vCPUs (AMD EPYC).", "r²SCAN single point with independent-particle optics (12 atoms, 108 k-points, 1 k-point for the optics, 21 empty bands): 14 s on 4 vCPUs (AMD EPYC).", "Together these used 6.7 vCPU-minutes."]}}